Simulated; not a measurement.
{"formula": "RuSe2", "space_group": "Pa-3", "property": "relaxed structure and ground state", "method": {"name": "revPBE+D3", "program": "dft", "in_general": "The crystal is relaxed with density functional theory in a plane-wave PAW code, using revPBE+D3, with spin. That is revPBE, a GGA functional, with the D3(BJ) correction for dispersion forces. DFT starts from a learned potential's guess (PET-MAD or PET-OMat) where that lies near the starting structure, and from the starting structure too where the guess goes far. A few collinear magnetic orders are tried wherever a moment survives, and the relaxation keeps the starting symmetry unless such an order lowers it. All this is at 0 K, for perfectly ordered crystals, without zero-point energy, spin–orbit coupling or a Hubbard U."}, "values": {"volume_Å3_per_atom": 17.19, "density_g_per_cm3": 8.34, "formation_energy_eV_per_atom": -0.514, "band_gap_eV": 0.25, "least_direct_gap_eV": 0.62, "magnetic_order": "none"}, "structure": {"cell": {"a": 5.909}, "sites": [["Ru", "4a", 0, 0, 0], ["Se", "8c", 0.3791, 0.3791, 0.3791]], "relaxed_in": "revPBE+D3", "starting_structure": "a measured one from the Crystallography Open Database", "before_relaxation": {"space_group": "Pa-3", "cell": {"a": 5.934}, "sites": [["Ru", "4a", 0, 0, 0], ["Se", "8c", 0.3807, 0.3807, 0.3807]]}}, "measured": ["Measured at an unlisted temperature: a = 5.934 Å (Lutz et al., Acta Crystallographica C, 1990; COD 9014395). The relaxed volume is 1.3% smaller. In the measured cell, the relaxed fractional coordinates put every atom within 0.02 Å of its measured place."], "notes_on_the_results": {"notes": ["Relaxed RuSe₂: space group Pa-3, 12 atoms in the primitive cell, 17.19 Å³ per atom, 8.34 g/cm³", "Neighbours: Ru has 6 Se at 2.46 Å [RuSe₆ octahedron, angles 85 to 95°]. Se has 3 Ru at 2.46 Å and 1 Se at 2.47 Å.", "Formation energy: −0.514 eV per atom, from hcp Ru (space group P6_3/mmc) and trigonal Se (space group P3_121).", "Magnetism: no moments survive from a start with parallel spins.", "Band gap (revPBE+D3): 0.25 eV, indirect, from a point near k = (0.41, 0, 0) to Γ. The least direct gap is 0.62 eV, at Γ. Here k is in the reciprocal axes of the conventional cell."]}, "run_times": {"this_calculation": ["revPBE+D3 single point, 5 runs (12 atoms): from 4 s (54 k-points, light settings) to 8 s (256 k-points) on 4 vCPUs (Intel Xeon), summing to 31 s.", "revPBE+D3 relaxation (12 atoms, 5×5×5 k-mesh, 5 steps): 9 s on 4 vCPUs (Intel Xeon).", "revPBE+D3 single point with band energies, 2 runs (12 atoms, 108 k-points): 7 s (bands at 15 k-points) and 10 s (bands at 66 k-points) on 4 vCPUs (Intel Xeon).", "s-dftd3, D3 dispersion energies at several volumes (12 atoms): 1 s on 4 vCPUs (Intel Xeon).", "Together these used 3.9 vCPU-minutes."]}}